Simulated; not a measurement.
{"formula": "PbN2I2", "space_group": "C2/m", "property": "band gap", "method": {"name": "HSE06, without phonons or spin–orbit coupling, but for the values that name the coupling", "program": "dft", "known_error": "In our tests on ten halides of Tl or Pb, HSE06 without spin–orbit coupling missed the measured gap by 0.3 eV on average, either way."}, "notes": ["HSE06's band edges were sought on its k-mesh, at points where the ground state's bands lie at or near their edges, and where its own levels pointed to a narrower gap. So a place that symmetry doesn't fix is usually taken from those bands, and is only rough.", "The change that spin–orbit coupling makes to the gap is from HSE06 made self-consistent with it.", "In our tests on five halides of Tl or Pb, HSE06's gap with the coupling was 0.4 to 1.0 eV narrower than the measured one.", "Coordinates of k are in the reciprocal axes of the conventional cell."], "caution": "The crystal's structure or ground state is in some doubt; see the notes after the results.", "structure": {"cell": {"a": 7.828, "b": 4.553, "c": 9.956, "beta": 91.01}, "sites": [["Pb", "2a", 0, 0, 0], ["N", "4i", 0.069, 0, 0.51], ["I", "4i", 0.3386, 0, 0.1905]], "relaxed_in": "r²SCAN+rVV10", "starting_structure": "a calculated one from the Alexandria database"}, "values": {"band_gap_eV": 3.31, "gap_type": "indirect", "valence_top_at": "near k = (0, 0.2, 0)", "conduction_bottom_at": "zone-boundary point k = (0, 0, 0.5)", "least_direct_gap_eV": 3.59, "least_direct_gap_at": "zone-boundary point k = (0, 0, 0.5)", "band_gap_with_spin_orbit_eV": 2.45, "least_direct_gap_with_spin_orbit_eV": 2.64}, "ground_state": {"method": "r²SCAN+rVV10", "program": "dft", "energy_above_hull_meV_per_atom": 16, "band_gap_eV": 2.94, "band_gap_with_spin_orbit_eV": 2.1, "magnetic_order": "none"}, "notes_on_the_results": {"notes": ["The remaining notes are on the crystal's structure and ground state.", "The crystal's relaxation moved far from the starting structure."]}, "run_times": {"this_property": ["HSE06 single point with band energies, 2 runs (5 atoms): 8 s (50 k-points, bands at 4 k-points) and 11 s (30 k-points, bands at 2 k-points) on 16 vCPUs (Intel Xeon).", "HSE06+SOC single point with band energies (5 atoms, 30 k-points, bands at 2 k-points): 84 s on 16 vCPUs (Intel Xeon).", "Together these used 27 vCPU-minutes."]}}